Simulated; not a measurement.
{"formula": "La5Zn2Sn5", "space_group": "C2/m", "property": "plasma frequency and Fermi velocity", "method": {"name": "r²SCAN", "program": "The DFT code and BoltzTraP2 26.3.1", "known_error": "In our tests on 28 metals, its plasma frequencies missed the measured ones by 13% in the median and were mostly too high, most of all in the magnets Fe and FeSn, at 1.7 and 2.6 times the measured."}, "notes": ["BoltzTraP2 interpolated the bands from 1224 irreducible k-points. The sums over the Fermi surface are at 300 K, without spin–orbit coupling. The plasma frequency is Drude's, unscreened. All electrons are taken to have one mean free path λ, which isn't calculated. Correlations that make electrons heavier are left out."], "values": {"plasma_frequency_eV": 1.85, "rms_fermi_velocity_1e5_m_per_s": 2.75, "resistivity_times_mean_free_path_1e-16_ohm_m2": 42.1, "lowest_plasma_frequency_eV": 1.73, "highest_plasma_frequency_eV": 1.93, "resistivity_times_mean_free_path_along_best_axis_1e-16_ohm_m2": 39.6, "resistivity_times_mean_free_path_along_worst_axis_1e-16_ohm_m2": 47.3}, "structure": {"cell": {"a": 16.416, "b": 4.532, "c": 12.61, "beta": 131.34}, "sites": [["La", "2a", 0, 0, 0], ["La", "4i", 0.1012, 0, 0.4141], ["La", "4i", 0.1909, 0, 0.8154], ["Zn", "4i", 0.36, 0, 0.7493], ["Sn", "2d", 0, 0.5, 0.5], ["Sn", "4i", 0.2521, 0, 0.3244], ["Sn", "4i", 0.4326, 0, 0.1328]], "relaxed_in": "r²SCAN", "starting_structure": "a calculated one from the Alexandria database"}, "ground_state": {"method": "r²SCAN", "program": "dft", "energy_above_hull_meV_per_atom": 67, "magnetic_order": "none"}, "notes_on_the_results": {"notes": ["The plasma frequency is 1.93 eV along b, 1.88 at 6° from c and 1.73 at 6° from the normal to the bc plane, with a root mean square of 1.85. On their own k-mesh, these sums have 0.51 states per eV and atom at the Fermi level.", "The resistivity times λ is 39.6 × 10⁻¹⁶ Ω m² along b, 40.1 at 3° from c and 47.3 at 3° from the normal to the bc plane, with a harmonic mean of 42.1."]}, "run_times": {"this_property": ["r²SCAN single point with band energies, 7 runs (12 atoms, 160 k-points): from 16 s (bands at 69 k-points) to 86 s (bands at 1,224 k-points) on 16 vCPUs (AMD EPYC), summing to 4.7 min.", "BoltzTraP2, band interpolation and Boltzmann transport, 4 runs (12 atoms, 6 bands): from 3 s (69 irreducible k-points) to 9 s (1,224 irreducible k-points) on 4 vCPUs (AMD EPYC), summing to 18 s.", "Together these used 76 vCPU-minutes."]}}